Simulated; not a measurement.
{"formula": "WPd12Sn3", "space_group": "P4/mmm", "property": "electric field gradients and quadrupole couplings", "method": {"name": "r²SCAN", "program": "our DFT code", "known_error": "In our tests on 74 crystals, none a known magnet or with a U, 83 quadrupole couplings lay typically 10% from the measured ones, but small ones can be far off, and in four salts with nearly degenerate d orbitals Fe's Mössbauer splittings were mostly 1.6 to 3 times too large."}, "notes": ["The gradients are for atoms at rest. Vzz is the tensor's principal value of largest size. A coupling is the size of eQVzz/h, for the isotope's tabulated quadrupole moment Q (Stone, IAEA, INDC(NDS)-0833, 2021). A site's number counts its element's sites in the structure's order.", "Spin–orbit coupling is left out, which can move the gradients at and beside W and Sn. In our tests it moved some heavy elements' by next to nothing, and Bi's in Bi₂Se₃ by over half.", "We haven't compared a gradient at W with measurement, so the known error doesn't cover it.", "The gradients are those of the magnetic state, whose order, uneven filling of the orbitals or slight distortion can give a site a gradient or an asymmetry that the structure's symmetry forbids. Where it makes a site's atoms differ, the largest is given. An NQR line leaves out the hyperfine field of that order, which would split it.", "The remaining notes are on the crystal's structure and ground state.", "The magnetic orders were compared without spin–orbit coupling, which is strong on W, and can change which is lowest.", "r²SCAN can give a metal moments that are too large, or that the real one lacks, and can choose the wrong order."], "caution": "Some of these results are doubtful; see the notes after them.", "values": {"sites": {"W": {"Vzz_1e21_V_per_m2": 0.27, "asymmetry": 0.0}, "Pd1": {"Vzz_1e21_V_per_m2": -6.74, "asymmetry": 0.0, "Vzz_axis": "along c", "isotope": "105Pd", "quadrupole_coupling_size_MHz": 108, "highest_NQR_line_MHz": 32.3}, "Pd2": {"Vzz_1e21_V_per_m2": -8.05, "asymmetry": 0.0, "Vzz_axis": "along c", "isotope": "105Pd", "quadrupole_coupling_size_MHz": 128, "highest_NQR_line_MHz": 38.5}, "Pd3": {"Vzz_1e21_V_per_m2": -8.19, "asymmetry": 0.0, "Vzz_axis": "along c", "isotope": "105Pd", "quadrupole_coupling_size_MHz": 131, "highest_NQR_line_MHz": 39.2}, "Pd4": {"Vzz_1e21_V_per_m2": -8.65, "asymmetry": 0.32, "Vzz_axis": "at right angles to c", "isotope": "105Pd", "quadrupole_coupling_size_MHz": 138, "highest_NQR_line_MHz": 40.6}, "Pd5": {"Vzz_1e21_V_per_m2": -8.21, "asymmetry": 0.15, "Vzz_axis": "at right angles to c", "isotope": "105Pd", "quadrupole_coupling_size_MHz": 131, "highest_NQR_line_MHz": 39.1}, "Sn1": {"Vzz_1e21_V_per_m2": -0.33, "asymmetry": 0.0}, "Sn2": {"Vzz_1e21_V_per_m2": 1.33, "asymmetry": 0.0}}}, "structure": {"cell": {"a": 3.97, "c": 15.981}, "sites": [["W", "1a", 0, 0, 0], ["Pd", "1c", 0.5, 0.5, 0], ["Pd", "1d", 0.5, 0.5, 0.5], ["Pd", "2h", 0.5, 0.5, 0.2443], ["Pd", "4i", 0, 0.5, 0.1168], ["Pd", "4i", 0, 0.5, 0.3734], ["Sn", "1b", 0, 0, 0.5], ["Sn", "2g", 0, 0, 0.2513]], "relaxed_in": "r²SCAN", "starting_structure": "a calculated one from the Alexandria database"}, "ground_state": {"method": "r²SCAN", "program": "our DFT code", "energy_above_hull_meV_per_atom": 43, "magnetic_order": "ferromagnetic", "kind_of_order_is_decided_in_this_method": false}, "notes_on_the_results": {"notes": ["By Löwdin's projections, Pd3's d orbitals hold 9.37 electrons, and dxy + dx²−y² − (dxz + dyz)/2 − dz² is −0.05, with z along the axis of Vzz; Pd4's d orbitals hold 9.28 electrons, and dxy + dx²−y² − (dxz + dyz)/2 − dz² is −0.08, with z along the axis of Vzz; Pd5's d orbitals hold 9.37 electrons, and dxy + dx²−y² − (dxz + dyz)/2 − dz² is −0.06, with z along the axis of Vzz. These counts move charge from anions to cations, so they compare only between sites with like neighbours, and to about 0.03 electron. A positive imbalance makes Vzz more positive, but uneven p orbitals, which aren't counted, often outweigh it.", "The gradient at Pd1, Pd2, Pd3, Pd4 and Pd5 is what is left of large parts that cancel. In our repeats of gradients over 0.3 × 10²¹ V/m² that passed our other checks, our DFT code's and VASP's sizes differed by over a quarter at 3 of 36 sites of Pd and 12 of 55 of Pt.", "At W, Sn1 and Sn2, a coarser mesh of k-points may change the gradient by up to a quarter, or by 0.04 × 10²¹ V/m² where it is small.", "The remaining notes are on the crystal's structure and ground state.", "The magnetic order is undecided, since the lowest states are too close to rank with confidence."]}, "run_times": {"this_property": ["Our DFT code, r²SCAN single point with electric field gradients, 2 runs (16 atoms, spin-polarised): 86 s (392 k-points) and 1.8 min (768 k-points) on 16 vCPUs (Intel Xeon).", "Our DFT code, r²SCAN single point (16 atoms, 1,152 k-points, spin-polarised): 2.9 min on 16 vCPUs (Intel Xeon).", "Together these used 98 vCPU-minutes."]}}